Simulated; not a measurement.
{"formula": "HgNpCl5", "space_group": "P-1", "property": "relaxed structure and formation energy", "method": {"name": "r²SCAN+rVV10", "program": "dft", "known_error": "On compounds of Pa to Cm in our tests, with or without rVV10, it missed over 50 measured formation enthalpies by 0.07 to 0.08 eV per atom and 147 volumes by 2.2% on average."}, "notes": ["The values with spin–orbit coupling rest on a further run, with no atom moved and the spins started along c. All the others leave it out. With Pa to Cm we haven't tested the coupling's effect on the formation energy against measurement, and it can differ much between functionals and between programs.", "The hull is built from a list of measured and predicted phases of these elements, in the same method. Most of those were relaxed by a learned potential and then loosely by DFT, which in a few left the potential's cell as it was.", "In our tests the cohesive energies of Th to Cm missed by up to 1 eV per atom.", "A label such as Np1 counts that element's sites, in the structure's order.", "Our list of phases has no other structure of this formula, so none was compared.", "A partly filled 5f shell has several states in r²SCAN, and a calculation can end in one that is up to 0.1 eV per atom above the lowest, with another gap and another ranking of the magnetic orders.", "The moments on neptunium are the spins alone, without the orbital moment, which opposes the spin and is usually as large or larger. The real moments on neptunium, and their order, may be quite different, or they may vanish.", "Neptunium has no stable isotope, so this crystal is radioactive.", "r²SCAN+rVV10 can choose the wrong magnetic order, or give one to a crystal that really has none."], "caution": "Some of these results are doubtful; see the notes after them.", "values": {"formation_energy_eV_per_atom": -1.737, "energy_above_hull_meV_per_atom": 72, "cohesive_energy_eV_per_atom": 3.48, "band_gap_eV": 1.42, "gap_is_direct": false, "least_direct_gap_eV": 1.45, "density_g_per_cm3": 4.9, "volume_Å3_per_atom": 29.79, "magnetic_order": "ferromagnetic", "kind_of_order_is_decided_in_this_method": false, "net_moment_μB_per_formula_unit": 3.0, "formation_energy_with_spin_orbit_eV_per_atom": -1.729, "band_gap_with_spin_orbit_eV": 1.33, "dimensions_of_bonding": 2, "is_polar": false, "nearest_neighbours_Å": {"Np–Cl": 2.51, "Hg–Cl": 2.52}, "neighbours": {"Hg": "3 Cl (1 at 2.52, 1 at 2.88 and 1 at 3.02 Å) and 1 Hg at 2.57 Å [HgCl₃, with angles of 79, 82 and 83°; 1 more Cl at 3.33 Å]", "Np1 and Np2": "6 Cl at 2.51 to 2.72 Å [NpCl₆ octahedron]", "Cl1 and Cl5": "1 Np at 2.55 to 2.57 Å and 1 Hg at 2.88 to 3.02 Å", "Cl2": "2 Np at 2.69 and 2.72 Å (126° apart)", "Cl3": "1 Np at 2.51 Å", "Cl4": "1 Hg at 2.52 Å and 1 Np at 2.67 Å"}, "lowest_mixture_of_other_formulas": [{"formula": "NpCl3", "space_group": "P6_3/m", "share_of_atoms": 0.571, "formation_energy_eV_per_atom": -2.533, "structure_is_from": "the Materials Project"}, {"formula": "HgCl2", "space_group": "Pnma", "share_of_atoms": 0.429, "formation_energy_eV_per_atom": -0.845, "structure_is_from": "the Materials Project"}], "energy_above_that_mixture_meV_per_atom": 72}, "structure": {"cell": {"a": 6.281, "b": 8.07, "c": 9.212, "alpha": 67.65, "beta": 79.26, "gamma": 76.22}, "sites": [["Hg", "2i", 0.4329, 0.3849, 0.1316], ["Np", "1a", 0, 0, 0], ["Np", "1g", 0, 0.5, 0.5], ["Cl", "2i", 0.0488, 0.2627, 0.0733], ["Cl", "2i", 0.1886, 0.7563, 0.261], ["Cl", "2i", 0.2649, 0.5007, 0.6727], ["Cl", "2i", 0.2857, 0.2405, 0.4161], ["Cl", "2i", 0.3796, 0.9887, 0.8362]], "relaxed_in": "r²SCAN+rVV10", "before_relaxation": {"source": "a calculated one from the Alexandria database", "space_group": "P-1", "cell": {"a": 7.051, "b": 7.716, "c": 9.906, "alpha": 67.98, "beta": 73.72, "gamma": 82.68}, "sites": [["Hg", "2i", 0.4252, 0.3876, 0.1376], ["Np", "1a", 0, 0, 0], ["Np", "1g", 0, 0.5, 0.5], ["Cl", "2i", 0.0937, 0.2731, 0.0499], ["Cl", "2i", 0.1507, 0.7715, 0.2353], ["Cl", "2i", 0.2438, 0.5729, 0.6114], ["Cl", "2i", 0.2588, 0.2462, 0.4119], ["Cl", "2i", 0.3472, 0.9836, 0.8303]]}}, "notes_on_the_results": {"notes": ["DFT reaches this structure both by itself and after a learned potential has taken the relaxation's first steps. No distortion of lower symmetry was looked for, except any that an order of spins or orbitals brings, so the crystal may be unstable against one.", "The crystal's relaxation moved far from the starting structure.", "Through its 3 Cl, Hg shares corners with 3 Np. Through its 6 Cl, Np1 shares corners with 4 Hg and 2 Np (Np–Cl–Np 126°). Through its 6 Cl, Np2 shares corners with 2 Hg and 2 Np (Np–Cl–Np 126°).", "The strongest bonds, judged by their lengths, form layers, and the shortest contact between those is Hg–Cl at 3.02 Å.", "The formation energy is relative to solid Hg, α-Np and Cl₂ molecules.", "The magnetic order is undecided, since the lowest states are too close to rank with confidence.", "The band gap is indirect, from the zone-boundary point k = (0.5, 0, 0) to Γ. Both edges of the gap belong to the majority spin. The least direct gap within one spin lies at Γ. r²SCAN puts the filled 5f levels of neptunium too high and the empty ones too low, so the real gap may be much wider than r²SCAN's, as it was by 1.5 to 2 eV in our tests of three dioxides. Here k is in the reciprocal axes of the conventional cell."]}, "run_times": {"relaxation_and_ground_state": ["The learned potential PET-OMat, first guess at the structure, which DFT may not use (14 atoms): 8 s on 4 vCPUs (AMD EPYC).", "r²SCAN+rVV10 single point, 23 runs (spin-polarised): from 18 s (14 atoms, 24 k-points, light settings) to 3.8 min (28 atoms, 16 k-points, light settings) on 16 vCPUs (Intel Xeon), summing to 29 min.", "r²SCAN+rVV10 single point (14 atoms, 24 k-points, light settings): 2.4 min on 4 vCPUs (Intel Xeon).", "r²SCAN+rVV10 relaxation, 8 runs (spin-polarised): from 81 s (14 atoms, 18 k-points, 2 steps) to 7.0 min (14 atoms, 24 k-points, 13 steps) on 16 vCPUs (Intel Xeon), summing to 31 min.", "r²SCAN+rVV10 single point with band energies, 3 runs (14 atoms, spin-polarised): from 89 s (18 k-points, bands at 19 k-points) to 3.3 min (96 k-points, bands at 116 k-points) on 16 vCPUs (Intel Xeon), summing to 6.5 min.", "r²SCAN+rVV10+SOC single point with band energies (14 atoms, 18 k-points, bands at 19 k-points): 7.8 min on 16 vCPUs (Intel Xeon).", "Together these used 20 vCPU-hours."]}}